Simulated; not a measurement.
{"formula": "Nb2Pd3Cu", "space_group": "P4/mmm", "property": "optical response and colour of a metal", "method": {"name": "r²SCAN", "program": "dft", "known_error": "In our tests on 21 metals, its reflectance near 633 nm missed the measured one by 4 percentage points in the median, but by 19 to 28 in copper, TiN and AuAl₂, and in an earlier test by 38 in VN."}, "notes": ["The spectrum is that of independent particles, without local fields or spin–orbit coupling. The free electrons' damping isn't calculated, but taken as 0.1 eV. The transitions between bands are smeared by 0.1 eV, and their lifetimes, which would smooth peaks and dips, are left out.", "A reflectance is a flat surface's at normal incidence, and the colour is that of its mirror reflection in daylight. They and ε are means over polarisations. The film is free-standing and has that mean ε, and the sunlight is AM1.5G. The sphere is far smaller than the wavelength, and a value for a range is a mean over photon energy.", "The lowest plasmon is taken as the first energy at which ε₁ rises through zero with an ε₂ under 2, or under 5 if that zero is sharp. The strongest peak of energy loss can lie far higher. Over 8 eV ε₁ often grazes zero, so the plasmon can be many eV wide, and another zero could have counted. Its energy hasn't been tested against measurement."], "structure": {"cell": {"a": 2.823, "c": 11.423}, "sites": [["Nb", "2g", 0, 0, 0.1781], ["Pd", "1c", 0.5, 0.5, 0], ["Pd", "2h", 0.5, 0.5, 0.3501], ["Cu", "1b", 0, 0, 0.5]], "relaxed_in": "r²SCAN", "starting_structure": "a calculated one from the Alexandria database"}, "values": {"unscreened_plasma_energy_of_free_electrons_eV": 5.24, "least_unscreened_plasma_energy_over_polarisations_eV": 4.83, "polarisation_of_plasmon_and_onset": "across c", "lowest_plasmon_eV": 10.11, "interband_onset_eV": null, "reflectance_percent": {"450 nm": 55, "550 nm": 61, "633 nm": 66, "650 nm": 67}, "permittivity_at_633_nm": {"ε1": -11, "ε2": 23}, "interband_ε2": {"0.5 eV": 90, "0.75 eV": 77, "1 eV": 50, "1.25 eV": 36, "1.5 eV": 36, "2 eV": 22, "3 eV": 15, "5 eV": 8.9}, "plasmonic_quality_−ε1/ε2_at_633_nm": 0.49, "colour_CIELAB": {"L*": 82, "a*": 2, "b*": 6, "C*": 6}, "sunlight_absorbed_by_an_opaque_piece_percent": 33, "daylight_through_a_10_nm_film_percent": 21, "width_of_hyperbolic_range_eV": 0.0, "absorption_of_a_small_sphere_in_water_um2_per_um3": {"400 to 700 nm": 14, "700 to 1350 nm": 3.6}, "mean_interband_ε2_from_800_to_2500_nm": 56}, "ground_state": {"method": "r²SCAN", "program": "dft", "energy_above_hull_meV_per_atom": 69, "magnetic_order": "none"}, "notes_on_the_results": {"notes": ["The free electrons' plasma energy is 5.24 eV (5.4 across c and 4.8 along c). The plasmon is given for light polarised across c, where the crystal conducts best. With the transitions between bands, the lowest plasmon lies at 10.11 eV, where that polarisation's ε₁ rises through zero and ε₂, with the free electrons' part, is 1.9.", "For light polarised across c, the ε₂ of the transitions between bands is already over 1 at 0.3 eV, the lowest energy that is looked at, so no onset is given. A clear window, in which it stays under 1 just above the plasmon, is looked for only where the plasmon lies under 5 eV.", "At 633 nm, depending on the polarisation, it reflects 68% across c and 63% along c, a contrast of 6 points by the unrounded values.", "The absorption of a small sphere of it in water has no strong, clear peak between 0.5 and 5 eV, but rises to 60 μm² per μm³ by 5 eV. The sphere's plasmon needs ε₁ near −3.5 and a small ε₂.", "From 2.48 eV to 3.35 eV, ε₁ is negative for one polarisation and positive for another. But to count as hyperbolic it has to be larger in size than ε₂ in both, and no such range is 0.05 eV wide. Within that stretch it comes nearest at 2.84 eV, where ε is −6.6 + 16i across c and 3.9 + 13i along c."]}, "run_times": {"this_property": ["r²SCAN single point with independent-particle optics (6 atoms, 676 k-points, 338-point k-mesh for the optics, 105 bands, k·p interpolation between the k-points): 80 s on 4 vCPUs (AMD EPYC)."]}}